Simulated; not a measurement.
{"fragment": "CCCHCHCC", "formula": "C6H2", "face": "Mo(321)", "about": "Part of a network of reactions for the thermal atomic layer deposition of Mo on itself. The slab was cut from the crystal at rev-vdW-DF2's lattice (a = 3.149 Å), and is 8.2 Å thick, with its lowest 45% of atoms held. It has narrow (110) terraces, between close-packed steps. In rev-vdW-DF2's tests of this slab with Cl, CO and an adatom, a finer k-mesh than the energies' moved an energy of adsorption by up to 0.02 eV (0.9%), a wider cell (where the site was the same) by 0.010 eV (0.5%), and more held layers by 0.007 eV (0.4%), where the percentages are of those energies' mean size.", "method": "Plane-wave PAW DFT. rev-vdW-DF2 made the structures and vibrations, from starts that learned potentials proposed, and r²SCAN+rVV10, optB88-vdW and RPBE are single points on those structures. optB88-vdW is close kin to rev-vdW-DF2, so their agreement shows little, and RPBE has no dispersion, so it binds large fragments too weakly. A star marks what is adsorbed. Each fragment is alone in its cell on a clean face, where a film that grows is crowded and rough. Energies are electronic, with no zero-point energy unless they say so. The slab is Mo66, with its lowest 30 atoms held, in a cell of 1.11 nm² by 25 Å, with a dipole correction. Its k-mesh is 2×2 shifted for structures and 3×3 for energies, which are extrapolated from a Gaussian smearing of 0.2 eV. Each energy had a search for lower electronic states. rev-vdW-DF2's also tested for a magnet, and the other methods have spin only where it found one. Free molecules and solids were relaxed in rev-vdW-DF2 too, in cells and meshes of their own, and each method has one cutoff for them and the slab. Atoms count as bonded within 1.22 times the sum of their covalent radii plus 0.1 Å, and hollows of different stacking aren't told apart. Wavenumbers are with the slab held still, so by the reduced mass the stretch of a bond to one of its atoms is too low, by up to about half where that atom is much the lighter.", "search": "The learned potential PET-MAD relaxed 112 starts, which were made by docking it at random sites. It then tried 96 changes to the lowest. Another learned potential relaxed 144 more starts. DFT relaxed 5 of the proposed structures.", "known_errors": ["Against 9 binding energies of H, O and small molecules on Ru, Rh and Ir, derived from measurements, the mean absolute error was 0.33 eV (29% of the mean size) in rev-vdW-DF2, 0.49 (43%) in r²SCAN+rVV10, 0.33 (29%) in optB88-vdW and 0.29 (25%) in RPBE. In rev-vdW-DF2, all of them were too strong. RPBE's error is mostly that of NH₃ and two alkanes, which it binds too weakly or not at all. In rev-vdW-DF2, 7 differences between them of over 0.2 eV (0.61 on average) were 25% off, and 100% had the right sign. So rev-vdW-DF2 missed our pass mark (0.2 eV and 25%, with differences under 50% off and 85% right in sign). Trends between faces are barely tested. No measured case had a halogen, a precursor or a large ligand, or was on Mo or a compound.", "A random 75 early fragments were searched again, about three times as hard and from another seed. In rev-vdW-DF2 that found a state over 0.1 eV lower (3% of a mean formation energy) in 6 of them, by at most 0.8 eV. The larger ones among them had had about 50 to 65 starts on PET-MAD, where later ones have 112."], "first_starts_that_became_something_else_on_PET-MAD": {"cyclo[CCCCCHCH]*": 2}, "formation_energy_eV": {"reaction": "6 CH4(g) → CCCHCHCC* + 11 H2(g)", "rev-vdW-DF2": 5.02, "r²SCAN+rVV10": 5.69, "optB88-vdW": 5.2, "RPBE": 6.93, "range": "1.91 eV, 33% of their mean size (0.67 eV without RPBE)", "signs": "agree"}, "in_rev-vdW-DF2": {"bonded": "C to 3 Mo (×4); C to 1 Mo (×2)", "bonds_to_the_slab_Å": {"C1–Mo(s)": [2.04, 2.18, 2.6], "C2–Mo(s)": [2.14, 2.43, 2.58], "C3–Mo(s)": [2.34], "C5–Mo(s)": [2.31], "C7–Mo(s)": [2.23, 2.29, 2.54], "C8–Mo(s)": [2.06, 2.2, 2.25]}, "own_bonds_Å": {"C1–C2": 1.41, "C2–C3": 1.43, "C3–H4": 1.09, "C3–C5": 1.44, "C5–H6": 1.09, "C5–C7": 1.42, "C7–C8": 1.36}, "bader_charge_e": -2.44, "bader_charges_e": {"C1": -0.79, "C2": -0.42, "C3": -0.1, "H4": 0.05, "C5": -0.08, "H6": 0.07, "C7": -0.5, "C8": -0.68}, "work_function_eV": {"clean": 4.45, "with_it": 4.36}, "d_band_centre_of_the_bonded_atoms_when_clean_eV": -0.2, "largest_move_of_a_slab_atom_Å": 0.19, "wavenumbers_cm-1": "167 214 245 272 341 364 388 398 425 460 524 589 714 753 809 880 958 1049 1261 1287 1383 1522 3046 3078", "poses_and_their_eV_above_it_on_the_structures_mesh": [["C to 3 Mo (×4); C to 1 Mo (×2)", 0.0], ["C to 4 Mo (×2); C to 3 Mo; C to 1 Mo (×2); C to 2 Mo", 0.06], ["C to 3 Mo (×3); C to 4 Mo", 0.14], ["C to 4 Mo; C to 3 Mo (×3); C to 1 Mo (×2)", 0.3], ["C to 4 Mo (×2); C to 3 Mo (×2); C to 1 Mo (×2)", 0.33]], "structure_Å": "C1 0.00 0.00 0.29; C2 -1.07 -0.58 0.99; C3 -2.01 -0.29 2.03; H4 -2.01 0.65 2.60; C5 -3.00 -1.31 2.28; H6 -3.77 -1.19 3.05; C7 -2.95 -2.42 1.40; C8 -2.81 -3.68 0.90; Mo(s) -1.24 0.13 -1.49; Mo(s) 0.86 -1.72 -1.47; Mo(s) 1.68 0.68 -0.65; Mo(s) -1.19 -2.48 0.02; Mo(s) -3.35 -0.57 0.13; Mo(s) -4.25 -3.03 -0.70; Mo(s) -2.26 -4.97 -0.61"}, "run_times": ["a search for a fragment's poses with the learned potential PET-MAD (74 atoms): 457 s on 16 vCPUs (AMD EPYC).", "relaxations with a learned potential, and not DFT (74 atoms): 15 s on one shared H100.", "rev-vdW-DF2 relaxation of a slab, 6 runs (66 to 74 atoms): 29 to 321 s each on 16 vCPUs (AMD EPYC, Intel Xeon).", "rev-vdW-DF2 single point on a slab, with a search for lower electronic states, 4 runs (66 to 74 atoms): 16 to 370 s each on 16 vCPUs (AMD EPYC).", "r²SCAN+rVV10 single point on a slab, with a search for lower electronic states, 2 runs (66 to 74 atoms): 117 to 198 s each on 16 vCPUs (AMD EPYC).", "optB88-vdW single point on a slab, with a search for lower electronic states, 2 runs (66 to 74 atoms): 36 to 70 s each on 16 vCPUs (AMD EPYC).", "RPBE single point on a slab, with a search for lower electronic states, 2 runs (66 to 74 atoms): 34 to 43 s each on 16 vCPUs (AMD EPYC).", "rev-vdW-DF2 force constants of an adsorbate by finite differences in the DFT code, 2 runs (74 atoms): 506 to 895 s each on 16 vCPUs (Intel Xeon)."]}